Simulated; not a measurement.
{"formula": "Y12Pd6Bi", "space_group": "Im-3", "property": "electric field gradients and quadrupole couplings", "method": {"name": "r²SCAN", "program": "our DFT code", "known_error": "In our tests on 74 crystals, 83 quadrupole couplings of various elements lay typically 10% from the measured ones, and within 25% four times in five, though small ones can be far off."}, "notes": ["The gradients are for atoms at rest. Vzz is the tensor's principal value of largest size. A coupling is the size of eQVzz/h, for the isotope's tabulated quadrupole moment Q (Stone, IAEA, INDC(NDS)-0833, 2021).", "Spin–orbit coupling is left out, which can move the gradients at and beside Bi. In our tests it moved some heavy elements' by next to nothing, and Bi's in Bi₂Se₃ by over half.", "The gradient at Pd is what is left of large parts that cancel. In our repeats of gradients over 0.3 × 10²¹ V/m² that passed our other checks, our DFT code's and VASP's sizes differed by over a quarter at 3 of 36 sites of Pd and 12 of 55 of Pt."], "caution": "Some of these results are doubtful; see the notes after them.", "structure": {"cell": {"a": 10.02}, "sites": [["Y", "24g", 0, 0.1849, 0.3022], ["Pd", "12e", 0.1358, 0, 0.5], ["Bi", "2a", 0, 0, 0]], "relaxed_in": "r²SCAN", "starting_structure": "a calculated one from the Alexandria database"}, "values": {"sites": {"Y": {"Vzz_1e21_V_per_m2": -4.63, "asymmetry": 0.91}, "Pd": {"Vzz_1e21_V_per_m2": -18.4, "asymmetry": 0.85, "Vzz_axis": "along ⟨100⟩", "isotope": "105Pd", "quadrupole_coupling_size_MHz": 294, "highest_NQR_line_MHz": 79.6}, "Bi": {"Vzz_1e21_V_per_m2": 0.0}}}, "ground_state": {"method": "r²SCAN", "program": "our DFT code", "energy_above_hull_meV_per_atom": 24, "magnetic_order": "none"}, "notes_on_the_results": {"notes": ["By Löwdin's projections, Pd's d orbitals hold 9.29 electrons, and dxy + dx²−y² − (dxz + dyz)/2 − dz² is −0.03, with z along the axis of Vzz. These counts move charge from anions to cations, so they compare only between sites with like neighbours, and to about 0.03 electron. A positive imbalance makes Vzz more positive, but uneven p orbitals, which aren't counted, often outweigh it.", "At Y, a coarser mesh of k-points may change the gradient by up to a quarter, or by 0.04 × 10²¹ V/m² where it is small.", "Where the asymmetry is near 1, Vzz's sign and axis say little."]}, "run_times": {"this_property": ["Our DFT code, r²SCAN single point with electric field gradients, 2 runs (19 atoms): 12 s (6×6×6 k-mesh) and 18 s (8×8×8 k-mesh) on 16 vCPUs (Intel Xeon).", "Our DFT code, r²SCAN single point (19 atoms, 6×6×6 k-mesh): 16 s on 16 vCPUs (Intel Xeon).", "Together these used 12 vCPU-minutes."]}}